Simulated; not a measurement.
{"series": "Films of Mo5Si3 (W5Si3 type) with diffuse faces", "what_changes": "the face and the current's direction", "about": "These values are gathered from the members' own records, and the series may have further members that aren't given here. A pair of members is compared in the methods that have both. The methods disagree on it if two put it in opposite orders, each by more than any stated margin, and it's otherwise too close to tell if one is within that margin. Signs are counted likewise. A percentage is null where the mean size is within the margin. Agreement between methods doesn't show that they're right.", "quantities": [{"quantity": "the resistivity at 10 nm and 295 K, in µΩ cm", "methods_and_checks": ["Plane-wave PAW DFT, on perfect crystals, each at its functional's own 0 K lattice. Each film or square line is a flawless single crystal at 295 K, with the bulk's bands, and with walls that are assumed to scatter every electron diffusely. Grain boundaries, liners, surface states and confinement are left out, so the narrowest widths only show that model's limit. It's solved in the relaxation-time approximation, in which each state takes the transport time of the nearest patch of the Fermi surface in the bulk's full Boltzmann solution for scattering by phonons. A mean is over 192 evenly spread orientations, as for long grains in series. This model passed its lab check on elemental metals' films. With diffuse faces the main method differed from 16 measured rises in resistivity of thin single-crystal films, of 6 elemental metals and nearly all from one laboratory, by 39% on average (12 too low), where our limit for passing is 50%, and gave about half of the one magnet's. It differed from 12 less certain values by a factor of 1.5 on average. An earlier study of this model missed a stricter limit on more films. Lines are unchecked. No compound has a firm check. The indices count a conventional cell whose a, b and c are 9.64, 9.64 and 4.89 Å."], "members": [{"member": "(001), with the current along [100]", "r²SCAN": 45.6, "PBEsol": 46.9, "RPBE": 51.0, "r²SCAN with spin–orbit coupling": 47.3}, {"member": "(001), with the current at right angles to [100]", "r²SCAN": 45.6, "PBEsol": 46.9, "RPBE": 51.0, "r²SCAN with spin–orbit coupling": 47.3}, {"member": "(100), with the current along [001]", "r²SCAN": 56.4, "PBEsol": 57.3, "RPBE": 62.9, "r²SCAN with spin–orbit coupling": 58.7}, {"member": "(100), with the current at right angles to [001]", "r²SCAN": 49.6, "PBEsol": 51.0, "RPBE": 55.3, "r²SCAN with spin–orbit coupling": 51.2}, {"member": "(110), with the current along [001]", "r²SCAN": 56.1, "PBEsol": 57.0, "RPBE": 62.6, "r²SCAN with spin–orbit coupling": 58.4}, {"member": "(110), with the current at right angles to [001]", "r²SCAN": 44.2, "PBEsol": 45.5, "RPBE": 49.6, "r²SCAN with spin–orbit coupling": 45.7}, {"member": "(101), with the current along [11-1]", "r²SCAN": 47.4, "PBEsol": 48.7, "RPBE": 53.0, "r²SCAN with spin–orbit coupling": 49.1}, {"member": "(101), with the current at right angles to [11-1]", "r²SCAN": 47.2, "PBEsol": 48.5, "RPBE": 52.8, "r²SCAN with spin–orbit coupling": 48.9}, {"member": "(111), with the current along [10-1]", "r²SCAN": 49.0, "PBEsol": 50.2, "RPBE": 54.7, "r²SCAN with spin–orbit coupling": 50.6}, {"member": "(111), with the current at right angles to [10-1]", "r²SCAN": 47.7, "PBEsol": 48.9, "RPBE": 53.3, "r²SCAN with spin–orbit coupling": 49.3}], "agreement": {"margin": 0.5, "all methods": {"on_each_member's_sign": {"agree": 10, "disagree": 0}, "on_each_pair's_order": {"agree": 40, "disagree": 0, "too_close_to_tell": 5}}, "PBEsol against r²SCAN": {"on_each_member's_sign": {"agree": 10, "disagree": 0}, "on_each_pair's_order": {"agree": 40, "disagree": 0, "too_close_to_tell": 5}, "mean_difference": 1.21, "mean_absolute_difference_as_percent_of_the_mean_size": 2.5, "mean_absolute_difference_in_changes_between_members_as_percent_of_their_mean_size": 3.9}, "RPBE against r²SCAN": {"on_each_member's_sign": {"agree": 10, "disagree": 0}, "on_each_pair's_order": {"agree": 40, "disagree": 0, "too_close_to_tell": 5}, "mean_difference": 5.74, "mean_absolute_difference_as_percent_of_the_mean_size": 11.7, "mean_absolute_difference_in_changes_between_members_as_percent_of_their_mean_size": 9.3}, "r²SCAN with spin–orbit coupling against r²SCAN": {"on_each_member's_sign": {"agree": 10, "disagree": 0}, "on_each_pair's_order": {"agree": 40, "disagree": 0, "too_close_to_tell": 5}, "mean_difference": 1.77, "mean_absolute_difference_as_percent_of_the_mean_size": 3.6, "mean_absolute_difference_in_changes_between_members_as_percent_of_their_mean_size": 6.2}}}]}